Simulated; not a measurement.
{"step": "Ir(acac)* + H* → Ir* + Hacac*", "abbreviations": {"Hacac": "acetylacetone (enol), C5H8O2", "acac": "acetylacetonate, C5H7O2"}, "face": "IrAl(110)", "about": "Part of a network of reactions for the thermal atomic layer deposition of IrAl on itself. The slab was cut from the crystal at rev-vdW-DF2's lattice (a = 3.006 Å), and is 6.5 Å thick, with its lowest 50% of atoms held and Al and Ir outermost. In rev-vdW-DF2 it had the lowest surface energy, by only 1 to 3%, of 8 endings of 5 low-index faces that aren't polar, each in its smallest cell, at chemical potentials midway between those of the film's equilibria with its two neighbouring solids. In rev-vdW-DF2's tests of this slab with Cl, CO and an adatom, a finer k-mesh than the energies' moved an energy of adsorption by up to 0.04 eV (2.2%), a wider cell (where the site was the same) by 0.02 eV (1.0%), and more held layers by 0.08 eV (4.1%), where the percentages are of those energies' mean size.", "method": "Plane-wave PAW DFT in our DFT code. rev-vdW-DF2 made the structures and vibrations, from starts that learned potentials proposed, and r²SCAN+rVV10, optB88-vdW and RPBE are single points on those structures. optB88-vdW is close kin to rev-vdW-DF2, so their agreement shows little, and RPBE has no dispersion, so it binds large fragments too weakly. A star marks what is adsorbed. Each fragment is alone in its cell on a clean face, where a film that grows is crowded and rough. Energies are electronic, with no zero-point energy unless they say so. The slab is Al32Ir32, with its lowest 32 atoms held, in a cell of 1.02 nm² by 27.5 Å, with a dipole correction. Its k-mesh is 2×2 shifted for structures and 3×3 for energies, which are extrapolated from a Gaussian smearing of 0.2 eV. Each energy had a search for lower electronic states. rev-vdW-DF2's also tested for a magnet, and the other methods have spin only where it found one. Wavenumbers are with the slab held still, so by the reduced mass the stretch of a bond to one of its atoms is too low, by up to about half where that atom is much the lighter. Reactants and products are each at their lowest found, and apart, from runs that aren't among those timed here. Atoms count as bonded within 1.22 times the sum of their covalent radii plus 0.1 Å, and hollows of different stacking aren't told apart.", "search": "The learned potential PET-MAD began 64 scans, and refined the lowest. Another learned potential climbed from 32 copies of the lowest tops. DFT tried 4 of the lowest paths, and a lower one may exist. Moves between sites and conformers are taken to be faster than the step. One calculator jumped between all these structures, which is the likely cause of any warning on its trajectory's energy.", "known_errors": ["Against 15 barriers of small molecules on Ru, Rh, Ir and NiAl, derived from measurements (three are those of functionals that match molecular beams, one of them RPBE), the mean absolute error was 0.41 eV (46% of the mean size) in rev-vdW-DF2, 0.50 (55%) in r²SCAN+rVV10, 0.35 (39%) in optB88-vdW and 0.16 (18%) in RPBE. On average rev-vdW-DF2 put the 7 from the gas 0.56 eV (77%) too low, the 5 splittings on the surface 0.29 eV (31%) too low and the 3 recombinations 0.28 eV (22%) too high. In rev-vdW-DF2, 29 differences between them of over 0.2 eV (0.87 on average) were 58% off, and 86% had the right sign. So rev-vdW-DF2 missed our pass mark (0.2 eV and 25%, with differences under 50% off and 85% right in sign). RPBE met it. Trends between faces are barely tested. No measured case had a halogen, a precursor or a large ligand, or was on Mo or a silicide.", "In all 26 whole reactions that were checked against tabulated enthalpies (of metal halides, carbonyls and RuO₄), all four methods put the way from the gaseous precursor to the film too far uphill, by a mean 1.6 to 1.9 eV a molecule (47% to 57% of the mean size). Their spread doesn't show this error, and how it's shared among the steps is unknown.", "A random 162 steps were searched again on PET-MAD alone, about three times as hard and from another seed. In rev-vdW-DF2 its top was over 0.1 eV lower (about 14% of a typical barrier) in 24, and that much higher in 11. Only 10 of the lower ones were converged saddles that lead to the products, and those were at most 0.5 eV lower.", "As a test of the program alone, VASP made r²SCAN+rVV10 single points on the same structures for 1099 steps of smaller fragments without spin. Its barriers differed from our DFT code's by a mean 0.004 eV (0.6% of their mean size), and by at most 0.03."], "outcome": "The top is a saddle that was converged on DFT's forces, with a negative curvature along its mode. DFT relaxations from its two sides gave the structures before and after it. Those could stop at 0.05 eV/Å, so either may be a shelf and no true minimum.", "top_above_the_reactants_eV": {"rev-vdW-DF2": 1.69, "r²SCAN+rVV10": 2.01, "optB88-vdW": 1.63, "RPBE": 1.57, "range": "0.44 eV, 26% of their mean size (0.38 eV without RPBE)"}, "reaction_energy_eV": {"rev-vdW-DF2": 0.6, "r²SCAN+rVV10": 0.87, "optB88-vdW": 0.53, "RPBE": 0.54, "range": "0.34 eV, 54% of their mean size (0.34 eV without RPBE)", "signs": "agree"}, "rates": {"about": "By transition-state theory, at kT/h over the highest in free energy of the top and the two sides, with no tunnelling, diffusion or count of equivalent paths. Where two fragments meet, a constant is per site, and is to be multiplied by both coverages. The adsorbate's atoms vibrate harmonically on a rigid slab, with imaginary modes and those under 50 cm⁻¹ raised to that, which understates the entropy of what is loosely bound.", "°C": [200, 300, 400], "forward": {"rev-vdW-DF2_zero_point_change_to_the_top_eV": -0.06, "rev-vdW-DF2_prefactor_over_the_top_at_300_°C_per_s": "6.2e+12", "log10_rate_constant_per_s": {"rev-vdW-DF2": [-4.6, -1.6, 0.6], "r²SCAN+rVV10": [-8.0, -4.3, -1.8], "optB88-vdW": [-4.0, -1.1, 1.0], "RPBE": [-3.4, -0.5, 1.5], "range": [4.6, 3.8, 3.3], "range_without_RPBE": [4.0, 3.2, 2.8]}}, "backward": {"rev-vdW-DF2_zero_point_change_to_the_top_eV": -0.21, "rev-vdW-DF2_prefactor_over_the_top_at_300_°C_per_s": "4.1e+13", "log10_rate_constant_per_s": {"rev-vdW-DF2": [4.1, 5.9, 7.1], "r²SCAN+rVV10": [3.6, 5.5, 6.7], "optB88-vdW": [4.0, 5.8, 7.0], "RPBE": [4.7, 6.3, 7.5], "range": [1.1, 0.8, 0.8], "range_without_RPBE": [0.5, 0.4, 0.4]}}}, "in_rev-vdW-DF2": {"apart": {"Ir(acac)*": "Ir to 2 Al and 2 Ir; C to 1 Ir; C to 1 Al; O to 1 Al and 1 Ir", "H*": "H to 1 Ir", "Ir*": "Ir to 2 Al and 2 Ir", "Hacac*": "O to 1 Al (×2); C to 1 Ir (×2)"}, "along_the_path": {"before": {"eV_against_the_top_on_the_structures_mesh": -1.15, "parting_Ir1–O7_Å": 2.12, "forming_O7–H16_Å": 2.86, "bonded": "Ir to 2 Al and 2 Ir; C to 1 Ir; O to 1 Al; H to 1 Ir"}, "top": {"eV_against_the_top_on_the_structures_mesh": 0.0, "parting_Ir1–O7_Å": 3.64, "forming_O7–H16_Å": 1.19, "bonded": "Ir to 2 Al and 2 Ir; C to 1 Ir (×2); O to 1 Al"}, "after": {"eV_against_the_top_on_the_structures_mesh": -0.27, "parting_Ir1–O7_Å": 3.28, "forming_O7–H16_Å": 1.02, "bonded": "Ir to 2 Al and 2 Ir; C to 1 Ir; O to 1 Al"}}, "at_the_top": {"bonds_to_the_slab_Å": {"Ir1–Al(s)": [2.32, 2.35], "Ir1–Ir(s)": [2.65, 2.71], "C8–Ir(s)": [2.27], "C10–Ir(s)": [2.41], "O15–Al(s)": [1.82]}, "own_bonds_Å": {"C2–C6": 1.5, "C6–O7": 1.3, "C6–C8": 1.44, "C8–C10": 1.45, "C10–C11": 1.51, "C10–O15": 1.35, "O7–H16": 1.19}, "bader_charge_e": -1.77, "bader_charges_e": {"Ir1": -1.13, "C2": 0.0, "C6": 0.71, "O7": -1.08, "C8": -0.13, "C10": 0.56, "C11": -0.01, "O15": -1.28}, "work_function_eV": {"clean": 5.22, "with_it": 4.48}, "d_band_centre_of_the_bonded_atoms_when_clean_eV": -1.69, "largest_move_of_a_slab_atom_Å": 0.38, "wavenumbers_cm-1": "1007i 63 70 86 93 103 123 148 162 218 230 251 281 306 329 377 434 519 546 557 585 761 801 861 876 975 980 989 1002 1084 1158 1238 1277 1331 1341 1343 1385 1416 1429 1438 1469 2772 2878 2912 2968 3000 3052 3058", "structure_Å": "Ir1 0.00 0.00 1.46; C2 -3.72 -3.48 3.41; H3 -4.50 -3.86 2.72; H4 -3.18 -4.34 3.83; H5 -4.24 -2.93 4.22; C6 -2.76 -2.61 2.68; O7 -1.56 -3.09 2.59; C8 -3.05 -1.31 2.12; H9 -2.16 -0.65 2.14; C10 -4.30 -0.58 2.12; C11 -5.56 -1.07 2.79; H12 -6.42 -0.48 2.44; H13 -5.47 -0.87 3.87; H14 -5.77 -2.14 2.64; O15 -4.24 0.77 2.09; H16 -1.02 -3.10 1.52; Al(s) 0.98 1.45 -0.06; Al(s) -1.02 -1.36 -0.17; Ir(s) -1.76 1.24 -0.19; Ir(s) 1.67 -1.24 -0.19; Ir(s) -3.61 -1.30 -0.08; Al(s) -4.34 1.30 0.35"}}, "run_times": ["a search for a fragment's poses with the learned potential PET-MAD (79 atoms): 799 s on 16 vCPUs (Intel Xeon).", "a search for a step's saddles with the learned potential PET-MAD (80 atoms): 4,120 s on 16 vCPUs (Intel Xeon).", "rev-vdW-DF2 search for a saddle and its ends in our DFT code, with the learned potential PET-MAD choosing the steps, 2 runs (80 atoms): 505 to 4,693 s each on 16 vCPUs (AMD EPYC, Intel Xeon).", "rev-vdW-DF2 relaxation of a slab in our DFT code (64 atoms): 18 s on 16 vCPUs (AMD EPYC).", "rev-vdW-DF2 single point on a slab in our DFT code, with a search for lower electronic states, 3 runs (64 to 80 atoms): 29 to 680 s each on 16 vCPUs (AMD EPYC, Intel Xeon).", "r²SCAN+rVV10 single point on a slab in our DFT code, with a search for lower electronic states, 2 runs (64 to 80 atoms): 106 to 107 s each on 16 vCPUs (AMD EPYC).", "optB88-vdW single point on a slab in our DFT code, with a search for lower electronic states, 2 runs (64 to 80 atoms): 46 to 80 s each on 16 vCPUs (AMD EPYC).", "RPBE single point on a slab in our DFT code, with a search for lower electronic states, 2 runs (64 to 80 atoms): 28 to 41 s each on 16 vCPUs (AMD EPYC).", "searches for saddles and their ends with a learned potential, and not DFT (80 atoms): 9 s on one shared H100.", "rev-vdW-DF2 force constants of an adsorbate by finite differences in our DFT code, 3 runs (80 atoms): 481 to 781 s each on 16 vCPUs (AMD EPYC, Intel Xeon)."]}